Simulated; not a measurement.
{"formula": "K2ZrBr4Cl2", "space_group": "C2/m", "property": "electric field gradients and quadrupole couplings", "method": {"name": "r²SCAN+rVV10", "program": "dft", "known_error": "In our tests on 74 crystals, 83 quadrupole couplings of various elements lay typically 10% from the measured ones, and within 25% four times in five, though small ones can be far off."}, "notes": ["The gradients are for atoms at rest. Vzz is the tensor's principal value of largest size. A coupling is the size of eQVzz/h, for the isotope's tabulated quadrupole moment Q (Stone, IAEA, INDC(NDS)-0833, 2021).", "The remaining notes are on the crystal's structure and ground state.", "The gap of a halide in r²SCAN+rVV10 is typically 25 to 35% too narrow, by our tests."], "structure": {"cell": {"a": 12.414, "b": 7.397, "c": 7.513, "beta": 127.67}, "sites": [["K", "4i", 0.2479, 0, 0.765], ["Zr", "2a", 0, 0, 0], ["Br", "8j", 0.0372, 0.2502, 0.2822], ["Cl", "4i", 0.2447, 0, 0.1802]], "relaxed_in": "r²SCAN+rVV10", "starting_structure": "a calculated one from the Alexandria database"}, "values": {"sites": {"K": {"Vzz_1e21_V_per_m2": -0.89, "asymmetry": 0.1, "isotope": "39K", "quadrupole_coupling_size_MHz": 1.3, "highest_NQR_line_MHz": 0.651}, "Zr": {"Vzz_1e21_V_per_m2": -4.73, "asymmetry": 0.16, "isotope": "91Zr", "quadrupole_coupling_size_MHz": 20.1, "highest_NQR_line_MHz": 6.01}, "Br": {"Vzz_1e21_V_per_m2": 10.2, "asymmetry": 0.32, "isotope": "79Br", "quadrupole_coupling_size_MHz": 76.4, "highest_NQR_line_MHz": 38.9}, "Cl": {"Vzz_1e21_V_per_m2": 4.03, "asymmetry": 0.24, "Vzz_axis": "towards a neighbouring Zr", "isotope": "35Cl", "quadrupole_coupling_size_MHz": 7.96, "highest_NQR_line_MHz": 4.02}}}, "ground_state": {"method": "r²SCAN+rVV10", "program": "dft", "energy_above_hull_meV_per_atom": 7, "magnetic_order": "none"}, "notes_on_the_results": {"notes": ["By Löwdin's projections, Cl's p orbital along the axis of Vzz holds 1.77 electrons, and the two across it 1.87 each on average. These counts move charge from anions to cations, so they compare only between sites with like neighbours, and to about 0.03 electron. In our tests an imbalance of under 0.2 electron followed the gradient poorly."]}, "run_times": {"this_property": ["r²SCAN+rVV10 single point with electric field gradients (9 atoms, 144 k-points): 22 s on 4 vCPUs (Intel Xeon).", "r²SCAN+rVV10 single point (9 atoms, 144 k-points): 30 s on 4 vCPUs (Intel Xeon).", "Together these used 3.5 vCPU-minutes."]}}